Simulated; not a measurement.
{"step": "Si–Cl + H₂O → Si–OH + HCl", "site": "a dangling bond on Si, backed by two N and one O", "place": "4.1 Å into the amorphous Si₄O₅N₂ from interface 1, Si(001) under Si₄O₅N₂", "stack": "Si₄O₅N₂ on Si(001)", "series": ["water at one passivated site (at H148, a dangling bond on Si, backed by two N and one O) in a stack of Si₄O₅N₂ on Si(001), by the passivant", "the step X–Cl + H₂O → X–OH + HCl (X is the site's own atom), at the dangling bonds in a stack of Si₄O₅N₂ on Si(001)"], "model": "The clean cell has 236 atoms and is 11.5 × 11.5 Å in the plane. It repeats 18 Å of Si and 11 Å of amorphous Si₄O₅N₂, with no vacuum. In the plane the Si has r²SCAN's lattice constant (a = 5.444 Å). The film is one small, fully bonded network of about 2.4 g/cm³, which stands in for the glass. The channel's atoms with one, two and three bonds to O or N number 4, 4 and 1 at interface 1, and 4, 5 and 3 at interface 2. The cell is one of 48 networks that were annealed by switching bonds under a model of springs, with six H atoms on chosen sorts of site. The learned potential PET-MAD relaxed the lowest, and r²SCAN chose among eight for a low energy, a clean gap, a small field in the channel and a usual density. The cell was aged until 47 anneals and pushes with PET-MAD proposed nothing that r²SCAN put 0.01 eV lower. r²SCAN then relaxed its atoms and its period. A real interface has many local structures, and this is only one.", "method": "Plane-wave PAW DFT in our DFT code, with waves that fade out about a cutoff of 510 eV and end at 561, the one k-point (¼, ¼, ¼) and 0.01 eV of Gaussian smearing. A model of springs sketched routes for this step, with its possible partners and the sides from which they meet. A learned potential followed those, and proposed 2 routes. The meta-GGA r²SCAN took a single point at each one's top, and relaxed the ends of each, with all atoms free in a fixed lattice. It ran a climbing-image nudged elastic band of five inner images on 1 of them. That path dipped under an end, so it was run again from the dip. The screened hybrid HSE06 then relaxed that route's ends and band again. The values in the double range-separated hybrid HISS are single points on HSE06's structures. The values in r²SCAN+rVV10 and the GGA RPBE are single points on r²SCAN's structures. The periodic images of each stage's fitted dipole are removed by this study's own model of layered dielectrics. Every functional's start, top and end were solved with a search for lower electronic states. This is one step at one site of one model, and another mechanism can be lower. The energies have no vibrations, tunnelling or temperature.", "known_errors": "Against 10 measured activation energies of H₂'s reaction with dangling bonds and of the H's loss, with zero-point terms, HSE06 was 0.35 eV off on average (16% of their size). That missed our marks, but beat predicting no change between like cases. The others' mean misses were: HISS 0.36 eV (17%), r²SCAN 0.39 eV (18%). At the Si and Ge of a channel, its barriers counted from H₂ in the gas were on average 0.33 eV too low (21%), and its energies to free an H atom 0.48 eV too high (18%). Some of the measured barriers count from H₂ dissolved in the oxide, which could move that first error by 0.1 eV (6%) either way. Those are all in Si, SiGe, SiC or SiO₂, and no other material's, passivant's or step's energy was checked. In 162 cases drawn at random, a wider search from another seed found a top over 0.1 eV lower in r²SCAN for 11, by up to 1.05 eV (65% of its barrier). In 124 cases, VASP's r²SCAN barrier on the same structures differed by 0.01 eV on average (0.9%). A site alone was relaxed once from the clean stack's structure, with no search for lower forms. ", "notes": ["In HSE06 and r²SCAN the program warned that an end may lie above its minimum, which would make the barrier from it too low.", "In HSE06 the path dips at least 0.06 eV under its start on that side of the top, so the barrier from that dip is higher.", "In r²SCAN the path dips at least 0.05 eV under its start on that side of the top, so the barrier from that dip is higher."], "conventions": "The reaction energy is the end's less the start's. Each is this route's own local minimum, with the reactants or the products side by side, and their lowest form can lie well under it. Atoms keep their numbers in the clean stack, but for added ones and the site's own H, which follow those, and z runs across the layers. Each near atom is given in one periodic image, so a bond may cross the cell's edge. An IAO charge is an atom's charge in our DFT code's intrinsic atomic orbitals.", "bonds_in_HSE06": {"broken": ["Si147–Cl237", "O238–H240"], "formed": ["Si147–O238", "Cl237–H240"]}, "barrier_eV": {"HSE06": 0.73, "HISS": 0.78, "r²SCAN": 0.72, "r²SCAN+rVV10": 0.72, "RPBE": 0.83}, "reverse_barrier_eV": {"HSE06": 0.77, "HISS": 0.84, "r²SCAN": 0.79, "r²SCAN+rVV10": 0.78, "RPBE": 0.84}, "reaction_energy_eV": {"HSE06": -0.04, "HISS": -0.06, "r²SCAN": -0.07, "r²SCAN+rVV10": -0.07, "RPBE": -0.01}, "eV over the neutral passivated site alone and H₂O in the gas": {"start": {"HSE06": 0.02, "HISS": -0.04, "r²SCAN": -0.24, "r²SCAN+rVV10": -0.46, "RPBE": 0.46}, "top": {"HSE06": 0.75, "HISS": 0.73, "r²SCAN": 0.48, "r²SCAN+rVV10": 0.26, "RPBE": 1.29}, "end": {"HSE06": -0.02, "HISS": -0.11, "r²SCAN": -0.31, "r²SCAN+rVV10": -0.53, "RPBE": 0.45}}, "agreement_of_the_functionals": {"spread_of_the_barrier": "0.11 eV, or 15% of HSE06's barrier", "all_give_the_reaction_energy_one_sign": true}, "paths": {"HSE06": {"distance_along_it_angstrom": [0.0, 1.07, 2.14, 4.44, 6.32, 8.06, 9.98], "uncorrected_energy_eV": [0.0, 0.02, -0.06, 0.14, 0.51, 0.74, -0.04], "lengths_angstrom": {"Si147–Cl237": [2.08, 2.07, 2.07, 2.09, 2.17, 2.63, 3.86], "Si147–O238": [3.01, 2.91, 2.85, 2.44, 1.91, 1.76, 1.65], "Cl237–H240": [3.57, 4.02, 4.29, 3.44, 2.43, 1.86, 1.3], "O238–H240": [0.96, 0.96, 0.96, 0.96, 0.96, 1.02, 1.73]}}, "r²SCAN": {"distance_along_it_angstrom": [0.0, 1.79, 3.77, 6.31, 7.59, 8.75, 9.81], "uncorrected_energy_eV": [0.0, -0.05, 0.14, 0.62, 0.72, 0.07, -0.07], "lengths_angstrom": {"Si147–Cl237": [2.09, 2.08, 2.1, 2.21, 2.61, 3.45, 3.84], "Si147–O238": [3.0, 2.83, 2.53, 1.9, 1.77, 1.66, 1.65], "Cl237–H240": [3.57, 4.23, 3.57, 2.28, 1.9, 1.32, 1.31], "O238–H240": [0.96, 0.97, 0.96, 0.97, 1.02, 1.58, 1.72]}}}, "hydrogen's_vibrations_in_r²SCAN": {"moving_atoms_with_all_others_held": ["H240"], "harmonic_modes_per_cm": {"start": [412, 1169, 3668], "top": [882, 982, 2744], "end": [522, 677, 2512]}, "note": "The top's unstable mode needs atoms that are held here, so it isn't among these, and the top's zero-point term keeps a mode too many.", "zero_point_energy_to_add_eV": {"barrier": {"H": -0.04, "D": -0.028}, "reverse_barrier": {"H": 0.056, "D": 0.039}, "reaction_energy": {"H": -0.095, "D": -0.067}}}, "rates": {"about": "Estimates as (kT/h) exp(−barrier/kT), with any zero-point term above, and with no entropy or tunnelling. They are for atoms that already lie as at that end, so the supply of a reactant isn't in them. A barrier under 0.15 eV has none, nor has a path with no top between its ends, or an end that is held or that lies over a dip. The isotope ratio is from the harmonic partition functions of the modes above. An error of 0.1 eV is a factor of 18 at 125 °C, and of 6 at 400 °C.", "forward at 125 °C": {"log10_per_second": {"HSE06": 4.2, "HISS": 3.6, "r²SCAN": 4.3, "r²SCAN+rVV10": 4.3, "RPBE": 2.9}, "spread_in_decades": 1.4, "rate_over_that_with_D_for_every_moving_H": 1.5}, "forward at 400 °C": {"log10_per_second": {"HSE06": 8.0, "HISS": 7.6, "r²SCAN": 8.1, "r²SCAN+rVV10": 8.1, "RPBE": 7.2}, "spread_in_decades": 0.9, "rate_over_that_with_D_for_every_moving_H": 1.3}, "reverse at 125 °C": {"log10_per_second": {"HSE06": 2.5, "HISS": 1.6, "r²SCAN": 2.2, "r²SCAN+rVV10": 2.3, "RPBE": 1.6}, "spread_in_decades": 0.9, "rate_over_that_with_D_for_every_moving_H": 0.7}, "reverse at 400 °C": {"log10_per_second": {"HSE06": 7.0, "HISS": 6.4, "r²SCAN": 6.8, "r²SCAN+rVV10": 6.9, "RPBE": 6.4}, "spread_in_decades": 0.6, "rate_over_that_with_D_for_every_moving_H": 0.9}}, "electrons_in_HSE06": {"gap of Si, eV": 1.13, "start": {"iao_charges": {"Cl237": -0.3, "O238": -0.74, "H239": 0.39, "H240": 0.38, "Si147": 1.52}}, "top": {"iao_charges": {"Cl237": -0.52, "O238": -0.68, "H239": 0.36, "H240": 0.37, "Si147": 1.62}, "localised orbitals over the valence edge of Si": [{"eV": -2.12, "spin": "both", "filling": 1.0, "largest_shares": {"Cl237": 0.23, "N140": 0.07}}, {"eV": -1.67, "spin": "both", "filling": 1.0, "largest_shares": {"Cl237": 0.38}}]}, "end": {"iao_charges": {"Cl237": -0.2, "O238": -0.83, "H239": 0.36, "H240": 0.22, "Si147": 1.67}}}, "ends_in_HSE06": {"start": [{"atom": "Cl237", "bonds_angstrom": {"Si147": 2.076}}, {"atom": "O238", "bonds_angstrom": {"H240": 0.96, "H239": 0.961}, "bond_angles_degrees": [103.3]}, {"atom": "H239", "bonds_angstrom": {"O238": 0.961}}, {"atom": "H240", "bonds_angstrom": {"O238": 0.96}}, {"atom": "Si147", "bonds_angstrom": {"O186": 1.616, "N140": 1.705, "N132": 1.782, "Cl237": 2.076}, "bond_angles_degrees": [87.4, 99.6, 100.3, 113.1, 121.1, 131.7]}], "end": [{"atom": "Cl237", "bonds_angstrom": {"H240": 1.3}}, {"atom": "O238", "bonds_angstrom": {"H239": 0.979, "Si147": 1.647}, "bond_angles_degrees": [112.7]}, {"atom": "H239", "bonds_angstrom": {"O238": 0.979}}, {"atom": "H240", "bonds_angstrom": {"Cl237": 1.3}}, {"atom": "Si147", "bonds_angstrom": {"O186": 1.626, "O238": 1.647, "N140": 1.72, "N132": 1.805}, "bond_angles_degrees": [88.1, 98.1, 98.6, 111.8, 121.1, 141.7]}]}, "near_atoms_in_HSE06_angstrom": {"start": {"H240": [-1.21, 2.24, 1.56], "O238": [-1.13, 2.83, 0.82], "H239": [-2.02, 2.88, 0.47], "Cl237": [0.7, -0.29, -0.09], "Si147": [1.45, 1.65, -0.2], "O212": [-2.09, -1.09, 0.44], "O209": [-0.24, 0.19, 2.35], "Si155": [-1.64, -0.53, 1.93], "N139": [1.05, 0.04, -2.86], "O186": [1.45, 2.05, 1.37], "N129": [-1.35, -1.44, -2.23], "Si118": [-0.7, 0.06, -2.96], "Si171": [-2.64, -1.25, -1.09], "Si183": [1.01, 1.15, 2.7], "N134": [-1.5, 1.59, -2.36], "N132": [0.9, 2.53, -1.65], "N140": [2.9, 1.34, -1.03], "Si163": [2.01, 1.44, -2.54], "O200": [-2.67, 0.65, 2.31], "O185": [-3.48, 0.1, -1.37], "Si160": [1.9, -1.48, -2.83], "O215": [2.9, -1.71, -1.57], "Si180": [-0.62, 3.13, -2.23], "O223": [0.88, -2.74, -2.77], "O194": [0.65, -3.34, 2.09], "Si157": [-3.22, 1.43, -2.24], "O216": [0.52, 2.15, 3.87], "O191": [-1.22, 4.43, -1.36], "O202": [-3.88, 2.6, -1.32], "Si152": [-3.73, 1.79, 2.71], "O192": [-4.01, 2.61, 1.34], "H144": [-1.36, 4.77, 1.54], "Si154": [-4.86, 2.81, -0.02], "O210": [-3.15, 2.86, 3.75]}, "top, those over 0.1 Å from the start": {"H240": [0.0, 0.0, 0.0], "O238": [-0.24, 0.98, -0.15], "H239": [-0.85, 1.19, -0.95], "Cl237": [1.58, -0.85, 0.53], "O212": [-1.97, -1.1, 0.41], "N139": [1.03, 0.03, -2.7], "N132": [0.93, 2.63, -1.71], "O215": [2.97, -1.81, -1.68], "H144": [-1.25, 4.93, 1.47]}, "end, those over 0.1 Å from the start": {"H240": [0.43, -0.73, -0.23], "O238": [-0.07, 0.93, -0.15], "H239": [-0.71, 1.16, -0.84], "Cl237": [0.72, -1.95, 0.11], "Si147": [1.29, 1.86, -0.21], "O209": [-0.05, 0.05, 2.24], "Si155": [-1.53, -0.56, 1.91], "N139": [0.99, 0.03, -2.73], "N132": [0.95, 2.71, -1.76], "N140": [2.74, 1.26, -0.92], "O200": [-2.51, 0.64, 2.38], "Si180": [-0.62, 3.22, -2.31], "O223": [0.85, -2.73, -2.89], "O194": [0.66, -3.56, 2.21], "O202": [-3.98, 2.6, -1.38], "Si152": [-3.62, 1.75, 2.68], "O192": [-3.94, 2.51, 1.29], "H144": [-1.1, 5.1, 1.43]}}, "run_times": ["r²SCAN relaxation in our DFT code (236 atoms): 60 s on 16 vCPUs (AMD EPYC).", "r²SCAN single point with a search for lower states in our DFT code, 5 runs (236 to 239 atoms): 93 to 447 s each on 16 vCPUs (AMD EPYC, AMD EPYC 9755, Intel Xeon).", "sketches of the reaction's routes from a model of springs: 5 s on 2 vCPUs (AMD EPYC).", "searches for saddles and their ends with a learned potential, and not DFT (239 atoms): 141 s on one shared H100.", "r²SCAN single point in our DFT code, 2 runs (239 atoms): 52 to 412 s each on 16 vCPUs (Intel Xeon).", "r²SCAN relaxation of a reaction's end in our DFT code, 7 runs (236 to 239 atoms): 69 to 341 s each on 16 vCPUs (AMD EPYC, Intel Xeon).", "r²SCAN elastic band in our DFT code, 2 runs (239 atoms): 1,031 to 1,723 s each on 16 vCPUs (AMD EPYC).", "HSE06 relaxation in our DFT code (236 atoms): 245 s on 16 vCPUs (AMD EPYC).", "HSE06 single point with a search for lower states in our DFT code (236 atoms): 29 s on one H200.", "HSE06 relaxation of a reaction's end in our DFT code, 3 runs (236 to 239 atoms): 17 to 21 s each on one H100.", "HSE06 elastic band in our DFT code (239 atoms): 161 s on one H100.", "HSE06 single point with a search for lower states in our DFT code, 4 runs (236 to 239 atoms): 31 to 44 s each on one H100.", "HISS single point with a search for lower states in our DFT code, 4 runs (236 to 239 atoms): 47 to 85 s each on one H100.", "HISS single point with a search for lower states in our DFT code (236 atoms): 48 s on one H200.", "RPBE single point with a search for lower states in our DFT code, 5 runs (236 to 239 atoms): 58 to 142 s each on 16 vCPUs (AMD EPYC, Intel Xeon).", "r²SCAN+rVV10 single point with a search for lower states in our DFT code, 5 runs (236 to 239 atoms): 123 to 316 s each on 16 vCPUs (AMD EPYC, Intel Xeon).", "r²SCAN displacements of hydrogen in our DFT code, 3 runs (239 atoms): 118 to 581 s each on 16 vCPUs (AMD EPYC, Intel Xeon)."]}